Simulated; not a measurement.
{"material": "amorphous As₄₁Te₅₉", "family": "infrared chalcogenide glasses", "design": {"base": "As", "second": "Te", "second_percent": 59, "third": null, "third_percent": 0, "fourth": null, "fourth_percent": 0}, "nominal_atomic_percent": {"As": 41.0, "Te": 59.0}, "method": "One cell of this glass, which learned potentials quenched from the melt and DFT then relaxed. One cell's values scatter about the glass's. The melts were cooled under a load, which was chosen to bring six trial glasses near their measured densities. So fast a quench leaves more disorder than a real glass has, and the composition may really crystallise or unmix. VASP then calculated the cells in r²SCAN+rVV10 at one k-point, without spin. A cell counts as relaxed if no force is over 0.15 eV/Å. A learned potential proposes how the ions follow a strain or a field, and directions in which it slides are pinned. That can leave one cell's modulus a fifth too high. The moduli are Voigt's averages, an upper bound. Neighbours are counted within 0.4 Å of the sum of their covalent radii but not across four-membered rings, and their means are over the atoms. The mean bond length averages each kind of bond's median. The formation energy is from the elements' crystals and molecules, whose runs had their own cutoff and k-meshes, with no correction. The electrons' responses are plain r²SCAN's. The spectrum is of independent electrons on a finer mesh, with the empty bands raised by HSE06's shift. Tauc's line is fitted where α is 100,000 to 400,000 per cm. The index is at 1550 nm, from that spectrum alone. The index leaves out the defects' absorption, below the Tauc gap or under 0.25 eV in r²SCAN. A nearly gapless cell's index can be a fifth from the others'.", "check_against_measurements": {"summary": "Against measurements on chalcogenide films and glasses, this method's mean error, and its root-mean-square error in a change, were: density 3% low and 4% (32 cases, and 1 with no value); Young's modulus 14% low and 20% (32 cases); index 7% high and 11% (18 cases); dielectric constant κ 4% high and 24% (8 cases, and 2 with no value); Tauc gap 22% low and 29% (27 cases). Over amorphous materials of all sorts, they were 1% high and 2% for 50 bond lengths, and 1% high and 13% for 53 coordination numbers. Between like materials the Tauc gap did no better than predicting no change. There were too few cases to judge dielectric constant κ. No formation energy or thermal conductivity was compared.", "properties": {"density": {"bar": "met", "least_change_taken_as_resolved": "10%"}, "Young's modulus": {"bar": "missed, with an error in a change of 20%, against a bar of 13% and 44% for predicting no change", "least_change_taken_as_resolved": "22%"}, "refractive index": {"bar": "missed, with an error in a change of 11%, against a bar of 3.5% and 22% for predicting no change", "least_change_taken_as_resolved": "13%"}, "mean bond length": {"bar": "missed, with an error in a change of 2.7% among films, against a bar of 2% and 22% for predicting no change", "least_change_taken_as_resolved": "4%"}, "mean coordination number": {"bar": "missed, with an error in a change of 13% (15% among films), against a bar of 10% and 69% for predicting no change", "least_change_taken_as_resolved": "17%"}}, "failed": {"Tauc gap, between like materials": "an error in a change of 29%, against a bar of 9% and 24% for predicting no change"}}, "atoms_in_the_cell": {"As": 40, "Te": 58}, "density_g_per_cm3": 5.374, "youngs_modulus_gpa": 21.083, "mean_coordination": 2.551, "mean_bond_length_angstrom": 2.665, "formation_energy_ev_per_atom": 0.114, "bulk_modulus_gpa": 15.89, "shear_modulus_gpa": 8.243, "failures": [], "structure_from_the_learned_potential": {"cubic_cell_side_angstrom": 14.533, "positions_angstrom": {"As": [[3.155, 12.806, 9.435], [11.836, 9.903, 3.325], [3.387, 11.148, 11.253], [3.983, 4.007, 4.79], [11.373, 4.655, 13.556], [13.193, 11.979, 3.398], [10.229, 10.405, 5.088], [6.505, 9.841, 4.922], [4.474, 3.903, 11.689], [1.537, 1.212, 14.416], [11.035, 4.743, 9.758], [3.445, 2.794, 2.698], [6.297, 5.571, 11.826], [13.012, 13.533, 12.973], [11.792, 0.759, 3.747], [5.542, 9.527, 8.406], [2.199, 10.969, 2.032], [13.046, 7.947, 4.15], [13.27, 6.227, 13.26], [14.127, 10.444, 7.551], [2.765, 5.629, 11.146], [10.193, 5.942, 0.754], [10.866, 7.142, 9.014], [5.047, 0.947, 2.243], [4.099, 4.737, 1.281], [3.599, 3.29, 13.887], [7.395, 1.657, 2.795], [0.421, 2.648, 11.283], [5.569, 12.772, 6.854], [10.351, 13.096, 1.466], [7.16, 10.896, 7.103], [9.838, 5.459, 11.815], [14.206, 2.652, 13.672], [0.167, 10.001, 0.9], [9.702, 3.984, 4.531], [6.495, 4.297, 1.303], [7.589, 5.803, 7.297], [7.625, 11.721, 13.497], [3.897, 2.235, 6.587], [7.393, 5.762, 14.072]], "Te": [[10.579, 8.472, 0.134], [11.448, 10.314, 7.426], [0.544, 8.568, 5.812], [12.113, 5.125, 2.437], [6.129, 0.112, 9.824], [0.499, 13.012, 9.483], [7.132, 3.227, 4.878], [10.192, 3.053, 2.117], [11.561, 11.73, 14.131], [14.255, 6.466, 7.574], [8.318, 14.068, 4.096], [4.075, 8.285, 0.145], [0.573, 10.93, 11.483], [6.903, 8.068, 1.112], [12.262, 13.268, 5.468], [0.85, 4.891, 14.269], [1.702, 5.255, 4.385], [2.537, 0.218, 5.574], [7.455, 0.114, 6.658], [9.147, 0.34, 14.51], [14.142, 3.652, 5.187], [11.079, 2.157, 5.875], [4.924, 11.941, 4.457], [8.84, 3.669, 8.256], [8.459, 11.235, 1.589], [5.59, 12.158, 0.533], [9.589, 10.347, 11.028], [3.465, 8.847, 2.849], [8.288, 7.61, 9.084], [6.304, 11.922, 10.708], [14.326, 13.925, 0.773], [10.061, 13.452, 8.618], [8.197, 3.458, 12.435], [4.396, 7.671, 11.541], [11.823, 12.162, 10.347], [12.963, 1.517, 10.015], [11.538, 8.575, 12.083], [0.392, 0.719, 7.366], [6.853, 6.111, 3.175], [2.069, 0.547, 11.947], [11.346, 6.642, 6.451], [3.301, 5.717, 8.525], [14.373, 8.672, 9.548], [11.287, 0.989, 12.581], [5.048, 8.034, 6.232], [9.237, 7.97, 4.979], [5.412, 1.363, 14.206], [3.199, 12.466, 13.534], [7.161, 9.304, 12.476], [3.181, 10.649, 7.918], [1.053, 11.466, 4.375], [1.97, 3.037, 8.231], [1.358, 8.618, 13.569], [13.634, 5.464, 10.807], [14.497, 7.638, 1.998], [5.899, 4.303, 8.622], [14.174, 1.724, 3.066], [8.794, 0.542, 10.528]]}}, "structure_relaxed_by_dft": {"cubic_cell_side_angstrom": 14.756, "positions_angstrom": {"As": [[3.367, 12.763, 9.788], [12.12, 9.709, 3.396], [3.189, 11.39, 11.854], [3.838, 4.207, 5.021], [11.487, 4.76, 13.759], [13.061, 12.013, 3.276], [10.142, 9.876, 4.856], [6.457, 9.854, 5.004], [4.68, 4.014, 12.13], [1.36, 1.436, 14.59], [11.07, 4.642, 9.963], [3.411, 3.083, 2.873], [6.392, 5.791, 12.196], [13.431, 13.859, 12.998], [11.799, 0.641, 3.837], [5.749, 9.495, 8.564], [1.919, 11.225, 1.864], [13.669, 8.087, 4.438], [13.401, 6.343, 13.341], [13.253, 10.802, 8.011], [2.893, 5.644, 11.421], [10.49, 6.114, 0.824], [10.997, 7.027, 9.151], [5.039, 1.211, 2.642], [4.14, 4.974, 1.404], [3.593, 3.494, 14.282], [7.467, 1.796, 2.888], [0.342, 3.198, 11.304], [5.644, 12.832, 6.972], [10.776, 13.476, 1.07], [7.243, 10.936, 7.138], [9.904, 5.544, 12.011], [14.337, 2.93, 13.682], [14.614, 9.98, 1.032], [10.003, 3.935, 4.859], [6.559, 4.558, 1.469], [7.647, 5.539, 7.486], [7.888, 12.043, 13.113], [4.034, 2.239, 6.606], [7.536, 5.933, 14.395]], "Te": [[10.805, 8.625, 0.081], [10.69, 10.222, 7.372], [0.757, 9.292, 5.882], [12.544, 5.187, 2.3], [6.445, 0.14, 10.076], [0.785, 12.926, 9.184], [7.415, 3.418, 4.937], [10.512, 3.225, 2.383], [11.792, 12.033, 13.871], [0.47, 7.03, 7.674], [8.296, 14.313, 4.088], [4.062, 8.7, 0.147], [0.562, 11.317, 12.039], [6.794, 8.392, 1.031], [12.155, 13.222, 5.397], [0.866, 5.116, 14.363], [1.388, 5.163, 4.969], [2.642, 0.258, 5.577], [7.512, 0.0, 6.72], [9.55, 0.585, 14.494], [14.145, 3.279, 5.626], [11.126, 1.8, 6.088], [4.903, 11.936, 4.587], [9.129, 3.523, 8.468], [8.809, 11.67, 1.465], [6.431, 12.736, 0.455], [9.639, 10.245, 11.015], [3.402, 9.331, 2.849], [8.421, 7.474, 9.089], [6.431, 12.201, 10.835], [14.439, 14.285, 0.627], [9.926, 13.37, 8.371], [8.222, 3.638, 12.778], [4.352, 7.79, 11.77], [12.011, 12.046, 10.058], [13.435, 1.666, 10.0], [11.66, 8.612, 12.191], [0.561, 0.546, 7.572], [6.774, 6.571, 3.181], [2.281, 0.52, 12.324], [11.921, 6.674, 6.669], [3.609, 5.492, 8.798], [14.233, 8.862, 9.58], [11.698, 1.091, 12.512], [5.106, 8.033, 6.44], [9.797, 7.217, 4.948], [5.266, 1.46, 0.045], [3.577, 13.223, 13.697], [7.317, 9.499, 12.6], [3.387, 10.63, 8.256], [0.781, 11.922, 4.159], [2.26, 2.899, 8.482], [1.044, 9.028, 13.65], [13.971, 5.623, 10.904], [0.113, 7.61, 2.118], [6.102, 4.107, 9.045], [14.238, 1.646, 3.349], [9.208, 0.282, 10.559]]}}, "run_times": ["melt and quench on a learned NEP in LAMMPS, and an anneal on PET-MAD-S 1.6, 6 runs (98 to 102 atoms): 855 to 1,251 s each on 4 vCPUs (AMD EPYC, Intel Xeon).", "r²SCAN+rVV10 relaxation in VASP, 6 runs (98 to 102 atoms): 991 to 1,653 s each on 16 vCPUs (AMD EPYC, Intel Xeon).", "r²SCAN response to a field in VASP, with no result, 3 runs: 79 to 4,551 s each on 16 vCPUs (AMD EPYC, Intel Xeon).", "r²SCAN+rVV10 elastic constants in VASP, 6 runs (98 to 102 atoms): 1,029 to 1,365 s each on 16 vCPUs (AMD EPYC, Intel Xeon).", "HSE06 levels in VASP, 4 runs (98 to 102 atoms): 113 to 462 s each on 16 vCPUs (AMD EPYC).", "r²SCAN optical spectrum in VASP, 4 runs (98 to 102 atoms): 667 to 1,013 s each on 16 vCPUs (AMD EPYC).", "r²SCAN response to a field in VASP (98 atoms): 7,473 s on 16 vCPUs (AMD EPYC)."]}